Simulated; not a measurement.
{"material": "amorphous SiO₂/largely crystalline HfO₂ with an oxide layer of 50% Ho and 50% W", "family": "dipole layers between amorphous silica and largely crystalline hafnia", "design": {"dopant": "W", "codopant": "Ho", "share": 50}, "added_cations_1e14_per_cm2": {"Ho": 3.63, "W": 3.63}, "method": "Learned potentials made this structure. NEP89 quenched the two films, and PET-MAD relaxed them, and then, with every mass set to 25 u, melted the middle of the stack at 5000 K, held it at 3200 K for 4.5 ps, cooled it to 1400 K in 9 ps and then to 100 K, and relaxed it. r²SCAN in our DFT code at 500 eV (PAW, Γ point, dipole correction) then relaxed it for up to 12 steps, towards 0.12 eV/Å. Atoms tagged 0 stayed where the potentials put them, and those tagged 2 moved as one body. The undoped stacks' and crystalline oxides' values were calculated beforehand in our DFT code, with the same PAW files. A threshold shift is the vacuum step of a blank, which is the same stack with a layer of HfO₂, less this stack's. The learned potential is poor for open 4f shells, so it melted Y in place of Ho, and only the DFT relaxation tells the two apart. There Ho is trivalent, with its 4f electrons held in the core, so their levels are left out of the gap.", "check_against_measurements": "This method missed its check: for six elements, differences between mean shifts were 0.32 V off, where 0.25 was allowed and predicting no change gives 0.44. That supports a large change's direction, and not its size. The other quantities are unchecked. No measured shift was compared for Ho. No measured shift was compared for W.", "limits": "There is no silicon channel, gate metal or fixed charge, and the layer was put at the interface by hand. The potentials have no explicit long-range electrostatics. PET-MAD's energies favour large dipoles more than r²SCAN's do, so it probably exaggerates differences between layers. The slab's free faces can set its gap. The melt's height is fixed by an assumed volume for each oxide, which the added thickness mostly repeats.", "note": "This is one small glass. Its step scatters from glass to glass by 0.6 to 1.2 V, depending on the layer, so only the mean of many is a prediction. A state's shares are as our DFT code divides it among the atoms, and another division would give other shares.", "caution": "Some of these results are doubtful; see the notes after them.", "zero_of_the_shifts": "The blank only adds HfO₂ to HfO₂, which should shift nothing, yet its vacuum step lies 0.26 ± 0.05 V from that of the stack with no layer, for an unknown cause. So the zero of these shifts is unsure by about that much, and those from the blank were mostly more negative than the measured ones. This layer's mean shift is negative from the blank and positive from the stack with no layer, so the calculation doesn't show which way it moves a threshold.", "threshold_shift_of_all_cells_V": {"mean": -0.226, "standard_error": 0.082, "cells": 126, "mean_from_the_stack_with_no_layer": 0.037}, "r2SCAN": {"vacuum_step_hafnia_less_silica_eV": -2.007, "slab_gap_eV": 2.877, "highest_filled_state_shares": {"O": 0.95, "Si": 0.0, "Hf": 0.03, "W": 0.01, "Ho": 0.02}, "lowest_empty_state_shares": {"O": 0.38, "Si": 0.0, "Hf": 0.06, "W": 0.55, "Ho": 0.02}, "threshold_shift_V": 0.008, "largest_force_left_eV_per_angstrom": 0.115, "dopants": {"Ho": {"effective_coordination_number": 5.07, "oxygen_bond_angstrom": 2.239, "share_of_its_oxygens_on_Si": 0.05, "share_of_its_oxygens_on_Hf": 0.71}, "W": {"effective_coordination_number": 4.38, "oxygen_bond_angstrom": 1.835, "share_of_its_oxygens_on_Si": 0.11, "share_of_its_oxygens_on_Hf": 0.56}}, "Si_O_Si_bridges": 46, "oxygens_on_one_Si": 4, "O_O_bonds": 0}, "HSE06_on_that_structure": {"vacuum_step_hafnia_less_silica_eV": -2.161, "slab_gap_eV": 3.924}, "structure_from_the_learned_potentials": {"cell_angstrom": [10.5, 10.5, 30.0], "elements": "O O O O Si O O Si O O O Si O O Si O O Si O O O O O O O O O O Si O Si O Si O O Si O Si O O O O Si O Si O O Si O O Si Si Si O O Si O O O O O Si Si O Si Si O Si Si Si O O O O O O O O O O O Hf Hf O Hf Hf O O O O O O O O O O O O O Hf O Hf O Hf O O O Hf O O O O Hf O O O O O Hf O Hf O Hf Hf Hf Hf Hf Hf Hf Hf O O O Hf Hf O O Hf O O O Hf O Hf O O W O O Ho O W W O O O O O O O O Ho O O O Ho Ho W O O", "tags": "10111101010011110011001101001001100010001001010101010111000000010100100111211111222121211122212122222212121112221111221211211111212212222222111211111111111111111111111111", "positions_angstrom": [[1.262, 1.748, 10.071], [8.316, 8.392, 5.436], [5.155, 3.645, 11.73], [1.409, 8.733, 13.876], [1.097, 1.825, 11.728], [7.442, 2.397, 11.232], [6.318, 6.711, 5.257], [5.842, 2.199, 11.39], [1.421, 1.264, 5.511], [6.0, 9.806, 10.477], [6.534, 1.057, 5.936], [5.37, 5.598, 5.949], [3.575, 9.988, 10.026], [4.313, 5.211, 9.667], [8.174, 5.877, 11.342], [10.001, 2.187, 11.954], [9.181, 1.003, 5.577], [1.27, 0.757, 8.808], [4.633, 6.212, 12.111], [6.716, 5.53, 10.725], [0.269, 9.429, 5.712], [5.67, 9.144, 5.744], [8.678, 4.55, 12.144], [3.146, 7.511, 8.996], [2.613, 5.385, 7.552], [3.09, 1.844, 17.96], [7.86, 4.992, 8.113], [8.038, 2.604, 7.294], [5.186, 5.133, 11.034], [3.978, 0.631, 5.712], [2.709, 4.539, 6.168], [9.189, 6.13, 10.087], [2.518, 8.782, 9.839], [3.137, 3.019, 6.465], [5.168, 0.045, 8.009], [8.206, 8.943, 8.336], [1.258, 9.646, 9.246], [0.126, 0.5, 6.095], [1.202, 4.577, 5.576], [2.591, 0.856, 7.881], [10.126, 8.969, 11.925], [9.595, 8.329, 7.758], [6.825, 8.054, 6.018], [5.301, 8.716, 12.827], [2.78, 1.459, 6.38], [5.133, 1.711, 10.007], [8.992, 4.563, 5.774], [6.095, 9.925, 12.105], [10.44, 6.802, 5.783], [3.31, 6.106, 14.348], [10.389, 5.257, 6.256], [1.147, 9.225, 12.361], [3.793, 6.082, 8.393], [1.998, 2.887, 12.52], [9.354, 3.568, 9.805], [8.606, 8.738, 11.54], [3.939, 5.173, 5.28], [8.042, 10.459, 7.771], [7.034, 8.044, 7.647], [0.086, 0.824, 7.707], [4.993, 6.322, 7.35], [9.786, 8.22, 6.142], [7.77, 4.099, 6.764], [8.362, 8.868, 9.938], [9.235, 4.966, 8.983], [4.954, 0.15, 9.58], [6.305, 4.276, 6.105], [5.329, 0.082, 6.386], [8.88, 3.14, 11.307], [7.97, 1.132, 6.659], [10.423, 5.112, 7.891], [8.157, 7.269, 12.125], [8.982, 6.771, 16.064], [6.847, 7.296, 20.554], [5.694, 7.083, 24.689], [1.423, 2.172, 15.64], [10.164, 9.076, 19.056], [8.737, 5.129, 18.409], [4.324, 10.491, 21.163], [1.636, 0.414, 20.278], [8.456, 1.832, 22.926], [1.736, 8.829, 24.315], [4.323, 0.08, 23.216], [4.111, 3.052, 15.57], [9.57, 3.582, 23.215], [9.041, 5.278, 20.273], [5.734, 5.327, 22.733], [5.715, 5.564, 18.511], [9.688, 10.476, 21.139], [8.025, 8.034, 18.348], [8.136, 7.078, 24.741], [2.884, 0.08, 24.739], [3.207, 5.33, 22.927], [9.514, 7.21, 21.081], [0.443, 7.082, 24.687], [9.711, 3.56, 21.124], [5.694, 3.579, 24.69], [0.486, 8.828, 22.73], [2.884, 3.579, 24.743], [1.736, 5.329, 24.315], [8.135, 0.079, 24.739], [6.988, 8.829, 24.316], [0.659, 10.055, 16.503], [1.736, 1.828, 24.315], [3.247, 5.385, 19.453], [0.484, 5.33, 22.729], [1.667, 3.0, 20.47], [6.886, 2.004, 20.553], [3.014, 10.28, 16.52], [3.207, 1.831, 22.926], [8.458, 8.829, 22.926], [8.456, 5.331, 22.925], [2.029, 8.631, 15.729], [4.825, 9.174, 18.678], [4.196, 3.75, 21.138], [4.096, 8.52, 15.037], [8.135, 3.581, 24.742], [5.734, 1.822, 22.733], [5.335, 8.825, 20.608], [0.484, 1.821, 22.731], [5.423, 5.409, 20.384], [5.516, 1.981, 19.188], [6.987, 1.828, 24.317], [0.897, 9.145, 20.634], [5.071, 2.168, 16.98], [2.058, 4.827, 20.932], [10.494, 1.765, 20.37], [2.06, 6.581, 18.378], [4.321, 3.581, 23.219], [9.403, 8.774, 17.167], [2.884, 7.079, 24.74], [5.735, 8.828, 22.732], [6.766, 3.152, 16.884], [9.573, 0.081, 23.214], [6.987, 5.33, 24.317], [3.207, 8.83, 22.926], [0.444, 3.582, 24.685], [4.322, 7.082, 23.216], [5.694, 0.081, 24.688], [0.443, 0.08, 24.687], [4.389, 7.067, 21.157], [8.33, 8.678, 20.174], [3.294, 7.71, 17.202], [9.572, 7.08, 23.214], [7.075, 4.053, 20.626], [0.648, 5.33, 14.564], [4.853, 9.048, 16.868], [6.162, 7.955, 16.62], [7.688, 9.781, 12.374], [8.652, 2.083, 17.278], [1.415, 0.322, 12.272], [1.661, 1.109, 16.991], [10.331, 5.452, 16.109], [2.093, 8.342, 11.352], [6.968, 10.144, 20.512], [0.623, 5.583, 19.806], [2.116, 7.905, 19.844], [8.587, 0.006, 16.816], [5.619, 0.97, 12.467], [0.363, 1.686, 18.195], [9.351, 3.962, 16.084], [7.113, 5.645, 16.995], [5.546, 0.228, 16.534], [1.23, 5.012, 17.195], [6.031, 6.369, 14.58], [2.534, 3.882, 14.341], [3.473, 1.747, 20.207], [4.697, 7.107, 13.778], [8.546, 1.855, 19.49], [0.721, 7.468, 16.806]]}, "structure_after_r2SCAN": {"cell_angstrom": [10.5, 10.5, 30.0], "elements": "O O O O Si O O Si O O O Si O O Si O O Si O O O O O O O O O O Si O Si O Si O O Si O Si O O O O Si O Si O O Si O O Si Si Si O O Si O O O O O Si Si O Si Si O Si Si Si O O O O O O O O O O O Hf Hf O Hf Hf O O O O O O O O O O O O O Hf O Hf O Hf O O O Hf O O O O Hf O O O O O Hf O Hf O Hf Hf Hf Hf Hf Hf Hf Hf O O O Hf Hf O O Hf O O O Hf O Hf O O W O O Ho O W W O O O O O O O O Ho O O O Ho Ho W O O", "tags": "10111101010011110011001101001001100010001001010101010111000000010100100111211111222121211122212122222212121112221111221211211111212212222222111211111111111111111111111111", "positions_angstrom": [[1.223, 1.767, 10.048], [8.316, 8.392, 5.436], [5.169, 3.726, 11.728], [1.049, 8.74, 13.711], [1.037, 1.888, 11.691], [7.391, 2.419, 11.148], [6.318, 6.711, 5.257], [5.793, 2.262, 11.364], [1.421, 1.264, 5.511], [6.026, 9.951, 10.461], [6.534, 1.057, 5.936], [5.37, 5.598, 5.949], [3.594, 9.981, 10.03], [4.339, 5.19, 9.632], [8.19, 5.922, 11.355], [9.924, 2.16, 11.931], [9.181, 1.003, 5.577], [1.27, 0.757, 8.808], [4.47, 6.288, 12.004], [6.685, 5.692, 10.794], [0.269, 9.429, 5.712], [5.67, 9.144, 5.744], [8.627, 4.548, 12.122], [3.152, 7.503, 9.011], [2.613, 5.385, 7.552], [2.697, 2.104, 17.664], [7.86, 4.992, 8.113], [8.038, 2.604, 7.294], [5.168, 5.199, 11.019], [3.978, 0.631, 5.712], [2.709, 4.539, 6.168], [9.19, 6.131, 10.083], [2.532, 8.787, 9.824], [3.137, 3.019, 6.465], [5.168, 0.045, 8.009], [8.206, 8.943, 8.336], [1.278, 9.648, 9.229], [0.126, 0.5, 6.095], [1.202, 4.577, 5.576], [2.591, 0.856, 7.881], [10.081, 9.228, 11.625], [9.595, 8.329, 7.758], [6.825, 8.054, 6.018], [5.241, 8.784, 12.732], [2.78, 1.459, 6.38], [5.028, 1.78, 10.006], [8.992, 4.563, 5.774], [6.072, 10.011, 12.084], [10.44, 6.802, 5.783], [2.964, 6.336, 14.131], [10.389, 5.257, 6.256], [1.058, 9.333, 12.224], [3.793, 6.082, 8.393], [1.862, 3.043, 12.425], [9.356, 3.571, 9.798], [8.566, 8.782, 11.505], [3.939, 5.173, 5.28], [8.042, 10.459, 7.771], [7.034, 8.044, 7.647], [0.086, 0.824, 7.707], [4.993, 6.322, 7.35], [9.786, 8.22, 6.142], [7.77, 4.099, 6.764], [8.224, 8.808, 9.927], [9.235, 4.966, 8.983], [4.928, 0.215, 9.565], [6.305, 4.276, 6.105], [5.329, 0.082, 6.386], [8.831, 3.144, 11.276], [7.97, 1.132, 6.659], [10.423, 5.112, 7.891], [8.301, 7.301, 12.17], [8.597, 7.059, 15.735], [6.446, 7.602, 20.201], [5.294, 7.372, 24.311], [1.052, 2.406, 15.307], [9.755, 9.365, 18.694], [8.415, 5.482, 18.057], [3.9, 10.764, 20.791], [1.234, 0.687, 19.905], [8.056, 2.12, 22.548], [1.336, 9.117, 23.937], [3.923, 0.368, 22.838], [3.727, 3.45, 15.404], [9.17, 3.87, 22.838], [8.727, 5.585, 19.905], [5.335, 5.615, 22.355], [5.391, 5.861, 18.122], [9.275, 10.769, 20.761], [7.589, 8.405, 18.007], [7.736, 7.366, 24.363], [2.484, 0.368, 24.361], [2.808, 5.618, 22.549], [9.148, 7.518, 20.704], [0.043, 7.37, 24.309], [9.301, 3.825, 20.742], [5.294, 3.868, 24.312], [0.086, 9.116, 22.352], [2.484, 3.868, 24.365], [1.336, 5.618, 23.937], [7.735, 0.367, 24.361], [6.588, 9.117, 23.938], [0.315, 10.287, 16.265], [1.337, 2.116, 23.937], [2.913, 5.638, 19.078], [0.085, 5.618, 22.351], [1.272, 3.282, 20.111], [6.522, 2.3, 20.178], [2.676, 10.569, 16.17], [2.807, 2.119, 22.548], [8.058, 9.117, 22.548], [8.056, 5.619, 22.547], [1.685, 8.871, 15.52], [4.471, 9.471, 18.3], [3.788, 4.036, 20.773], [3.738, 8.768, 14.727], [7.735, 3.869, 24.364], [5.334, 2.11, 22.355], [4.924, 9.118, 20.231], [0.084, 2.109, 22.353], [5.072, 5.718, 19.987], [5.1, 2.301, 18.861], [6.587, 2.116, 23.939], [0.492, 9.41, 20.247], [4.727, 2.488, 16.715], [1.733, 5.09, 20.567], [10.098, 2.043, 19.972], [1.705, 6.816, 18.017], [3.922, 3.869, 22.841], [8.977, 9.037, 16.8], [2.484, 7.368, 24.362], [5.335, 9.116, 22.354], [6.44, 3.44, 16.575], [9.173, 0.369, 22.836], [6.587, 5.618, 23.939], [2.807, 9.118, 22.548], [0.044, 3.87, 24.307], [3.922, 7.37, 22.838], [5.294, 0.369, 24.31], [0.043, 0.368, 24.309], [3.982, 7.356, 20.776], [7.924, 9.001, 19.825], [2.962, 7.954, 16.895], [9.173, 7.369, 22.836], [6.686, 4.342, 20.249], [0.23, 5.614, 14.204], [4.533, 9.382, 16.49], [5.884, 8.362, 16.211], [7.648, 9.788, 12.388], [8.309, 2.324, 16.868], [1.445, 0.411, 12.264], [1.304, 1.364, 16.675], [9.964, 5.752, 15.769], [2.078, 8.395, 11.348], [6.555, 10.464, 20.158], [0.288, 5.848, 19.443], [1.716, 8.177, 19.461], [8.234, 0.278, 16.377], [5.602, 1.048, 12.467], [-0.026, 1.978, 17.835], [8.949, 4.275, 15.768], [6.784, 5.788, 16.601], [5.19, 0.576, 16.177], [0.924, 5.242, 16.768], [5.666, 6.441, 14.514], [2.137, 4.183, 14.196], [3.066, 2.028, 19.88], [4.42, 7.248, 13.62], [8.149, 2.136, 19.069], [0.327, 7.686, 16.54]]}, "notes_on_the_results": {"known_limit": "Where our DFT code holds a lanthanide's 4f shell in the core, it uses pslibrary's PAW files with an added f projector. That projector was set by agreement with VASP, so a repeat in VASP isn't wholly independent. "}, "run_times": ["melt and quench of 2 cells with the learned potential PET-MAD, 64 runs (170 atoms): 2,266 to 6,085 s each on 4 vCPUs (AMD EPYC, Intel Xeon).", "r²SCAN relaxation in our DFT code, 127 runs (170 atoms): 151 to 2,371 s each on 16 vCPUs (AMD EPYC, Intel Xeon).", "HSE06 single point in our DFT code, 4 runs (170 atoms): 523 to 592 s each on 16 vCPUs (AMD EPYC)."]}